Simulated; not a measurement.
{"formula": "TiMnPt2", "space_group": "P4/mmm", "property": "magnetic moments under pressure", "method": {"name": "r²SCAN, from cells of slightly less and more volume with the shape and atoms relaxed, at 0 K", "program": "dft", "known_error": "In our tests of r²SCAN on three strongly magnetic metals, the net moment's fall with pressure was within 12% of the measured one in two of them, but three times too small in YFe₂, and in 29 crystals whose d ln m/d ln V was 1 or more, another meta-GGA found no magnetic order in half, and typically differed by a factor of two in the rest."}, "notes": ["The values leave out spin–orbit coupling.", "The remaining notes are on the crystal's structure and ground state.", "r²SCAN can give a metal moments that are too large, or that the real one lacks, and can choose the wrong order."], "structure": {"cell": {"a": 3.949, "c": 3.798}, "sites": [["Ti", "1a", 0, 0, 0], ["Mn", "1c", 0.5, 0.5, 0], ["Pt", "2e", 0, 0.5, 0.5]], "relaxed_in": "r²SCAN", "starting_structure": "a calculated one from the Open Quantum Materials Database"}, "values": {"log_moment_slope_with_log_volume": 0.93, "hydrostatic_bulk_modulus_GPa": 194}, "ground_state": {"method": "r²SCAN", "program": "dft", "energy_above_hull_meV_per_atom": 18, "magnetic_order": "ferrimagnetic"}, "notes_on_the_results": {"notes": ["With 2% less and more volume (steps of 0.02 in ln V), and the shape and atoms relaxed, in the same magnetic order, the pressure changes by +4.08 and −3.68 GPa, which is a bulk modulus of 194 GPa. Each 1% of volume changes a by 0.36% and c by 0.29%.", "The integral of the spin density's size, which is 1.29 μB per atom, changes by −1.86% when squeezed and by +1.86% when stretched, so d ln m/d ln V is 0.93. The net moment changes by −0.003 and +0.002 μB per formula unit."]}, "run_times": {"this_property": ["r²SCAN relaxation in a fixed cell, 5 runs (4 atoms, 3,528 k-points, spin-polarised, 1 step): 12 to 13 s each on 16 vCPUs (AMD EPYC), summing to 63 s."]}}